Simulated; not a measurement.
{"formula": "La4GeSbS2", "space_group": "P2/m", "property": "Bader charges", "method": {"name": "r²SCAN+rVV10, with Bader's analysis of the density", "program": "our DFT code", "known_error": "In our tests on over 100 crystals, our DFT code's and VASP's mean charges of an element differed by 0.01 e in the median, and by about 0.3 e at most, in perchlorates, where our DFT code's match a calculation with all the electrons."}, "notes": ["A Bader charge is not an oxidation state: in a salt it's usually smaller, and in an alloy it also counts how the atoms share the space.", "Our own script averages the atoms' charges, and gives any maximum of the density on a bond between two like atoms of a non-metal or metalloid to those atoms.", "Electrons between the atoms, as in an electride, count as an atom's unless the density has a maximum there.", "The values leave out spin–orbit coupling."], "structure": {"cell": {"a": 7.451, "b": 4.368, "c": 7.599, "beta": 109.75}, "sites": [["La", "2m", 0.2604, 0, 0.7632], ["La", "2n", 0.2548, 0.5, 0.2432], ["Ge", "1a", 0, 0, 0], ["Sb", "1f", 0, 0.5, 0.5], ["S", "1e", 0.5, 0.5, 0], ["S", "1g", 0.5, 0, 0.5]], "relaxed_in": "r²SCAN+rVV10", "starting_structure": "a calculated one from the Alexandria database"}, "values": {"mean_charges_e": {"La": 1.6, "Ge": -1.85, "Sb": -1.62, "S": -1.47}, "mean_basin_volumes_Å3": {"La": 23.6, "Ge": 36.5, "Sb": 40.8, "S": 30.6}}, "ground_state": {"method": "r²SCAN+rVV10", "program": "our DFT code", "energy_above_hull_meV_per_atom": 51, "magnetic_order": "none"}, "run_times": {"this_property": ["Our DFT code, r²SCAN+rVV10 single point with Bader charges (8 atoms, 384 k-points): 16 s on 16 vCPUs (AMD EPYC)."]}}